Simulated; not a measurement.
{"series": "Ru(tmm)* → Ru* + tmm* (tmm is trimethylenemethane, C4H6), on the clean faces of conductors", "what_changes": "the face", "about": "These values are gathered from the members' own records, and the series may have further members that aren't given here. A pair of members is compared in the methods that have both. The methods disagree on it if two put it in opposite orders, each by more than any stated margin, and it's otherwise too close to tell if one is within that margin. Signs are counted likewise. A percentage is null where the mean size is within the margin. Agreement between methods doesn't show that they're right.", "quantities": [{"quantity": "the reaction's energy, in eV", "methods_and_checks": ["Plane-wave PAW DFT. rev-vdW-DF2 made the structures and vibrations, from starts that learned potentials proposed, and r²SCAN+rVV10, optB88-vdW and RPBE are single points on those structures. optB88-vdW is close kin to rev-vdW-DF2, so their agreement shows little, and RPBE has no dispersion, so it binds large fragments too weakly. A star marks what is adsorbed. Each fragment is alone in its cell on a clean face, where a film that grows is crowded and rough. Energies are electronic, with no zero-point energy unless they say so. Against 9 binding energies of H, O and small molecules on Ru, Rh and Ir, derived from measurements, the mean absolute error was 0.33 eV (29% of the mean size) in rev-vdW-DF2, 0.49 (43%) in r²SCAN+rVV10, 0.33 (29%) in optB88-vdW and 0.29 (25%) in RPBE. In rev-vdW-DF2, all of them were too strong. RPBE's error is mostly that of NH₃ and two alkanes, which it binds too weakly or not at all. In rev-vdW-DF2, 7 differences between them of over 0.2 eV (0.61 on average) were 25% off, and 100% had the right sign. So rev-vdW-DF2 missed our pass mark (0.2 eV and 25%, with differences under 50% off and 85% right in sign). Trends between faces are barely tested. No measured case had a halogen, a precursor or a large ligand, or was on Mo or a compound. In all 26 whole reactions that were checked against tabulated enthalpies (of metal halides, carbonyls and RuO₄), all four methods put the way from the gaseous precursor to the film too far uphill, by a mean 1.6 to 1.9 eV a molecule (47% to 57% of the mean size). Their spread doesn't show this error, and how it's shared among the steps is unknown."], "members": [{"member": "CsCl-type RuSi(110)", "rev-vdW-DF2": 0.86, "r²SCAN+rVV10": 0.77, "optB88-vdW": 0.77, "RPBE": 0.89}, {"member": "Ru(0001)", "rev-vdW-DF2": -0.32, "r²SCAN+rVV10": -0.25, "optB88-vdW": -0.46, "RPBE": -0.44}, {"member": "Ru(10-11)", "rev-vdW-DF2": -0.08, "r²SCAN+rVV10": 0.0, "optB88-vdW": -0.09, "RPBE": 0.04}, {"member": "Ru(10-15)", "rev-vdW-DF2": -0.05, "r²SCAN+rVV10": -0.04, "optB88-vdW": -0.06, "RPBE": 0.02}, {"member": "RuAl(100)", "rev-vdW-DF2": 0.1, "r²SCAN+rVV10": 0.43, "optB88-vdW": -0.08, "RPBE": 0.01}, {"member": "RuAl(110)", "rev-vdW-DF2": 0.38, "r²SCAN+rVV10": 0.48, "optB88-vdW": 0.35, "RPBE": 0.39}], "agreement": {"margin": 0.05, "all methods but RPBE": {"on_each_member's_sign": {"agree": 3, "disagree": 1, "too_close_to_tell": 2}, "on_each_pair's_order": {"agree": 11, "disagree": 0, "too_close_to_tell": 4}}, "all methods": {"on_each_member's_sign": {"agree": 3, "disagree": 1, "too_close_to_tell": 2}, "on_each_pair's_order": {"agree": 11, "disagree": 0, "too_close_to_tell": 4}}, "r²SCAN+rVV10 against rev-vdW-DF2": {"on_each_member's_sign": {"agree": 4, "disagree": 0, "too_close_to_tell": 2}, "on_each_pair's_order": {"agree": 13, "disagree": 0, "too_close_to_tell": 2}, "mean_difference": 0.0833, "mean_absolute_difference_as_percent_of_the_mean_size": 38.0, "mean_absolute_difference_in_changes_between_members_as_percent_of_their_mean_size": 32.0}, "optB88-vdW against rev-vdW-DF2": {"on_each_member's_sign": {"agree": 4, "disagree": 1, "too_close_to_tell": 1}, "on_each_pair's_order": {"agree": 12, "disagree": 0, "too_close_to_tell": 3}, "mean_difference": -0.0767, "mean_absolute_difference_as_percent_of_the_mean_size": 25.7, "mean_absolute_difference_in_changes_between_members_as_percent_of_their_mean_size": 17.5}, "RPBE against rev-vdW-DF2": {"on_each_member's_sign": {"agree": 3, "disagree": 0, "too_close_to_tell": 3}, "on_each_pair's_order": {"agree": 12, "disagree": 0, "too_close_to_tell": 3}, "mean_difference": 0.00333, "mean_absolute_difference_as_percent_of_the_mean_size": 24.6, "mean_absolute_difference_in_changes_between_members_as_percent_of_their_mean_size": 22.9}}}, {"quantity": "the barrier, as the rise from the reactants to the highest of them, the top and the products, in eV", "methods_and_checks": ["Plane-wave PAW DFT. rev-vdW-DF2 made the structures and vibrations, from starts that learned potentials proposed, and r²SCAN+rVV10, optB88-vdW and RPBE are single points on those structures. optB88-vdW is close kin to rev-vdW-DF2, so their agreement shows little, and RPBE has no dispersion, so it binds large fragments too weakly. A star marks what is adsorbed. Each fragment is alone in its cell on a clean face, where a film that grows is crowded and rough. Energies are electronic, with no zero-point energy unless they say so. Against 15 barriers of small molecules on Ru, Rh, Ir and NiAl, derived from measurements (three are those of functionals that match molecular beams, one of them RPBE), the mean absolute error was 0.41 eV (46% of the mean size) in rev-vdW-DF2, 0.50 (55%) in r²SCAN+rVV10, 0.35 (39%) in optB88-vdW and 0.16 (18%) in RPBE. On average rev-vdW-DF2 put the 7 from the gas 0.56 eV (77%) too low, the 5 splittings on the surface 0.29 eV (31%) too low and the 3 recombinations 0.28 eV (22%) too high. In rev-vdW-DF2, 29 differences between them of over 0.2 eV (0.87 on average) were 58% off, and 86% had the right sign. So rev-vdW-DF2 missed our pass mark (0.2 eV and 25%, with differences under 50% off and 85% right in sign). RPBE met it. Trends between faces are barely tested. No measured case had a halogen, a precursor or a large ligand, or was on Mo or a silicide. In all 26 whole reactions that were checked against tabulated enthalpies (of metal halides, carbonyls and RuO₄), all four methods put the way from the gaseous precursor to the film too far uphill, by a mean 1.6 to 1.9 eV a molecule (47% to 57% of the mean size). Their spread doesn't show this error, and how it's shared among the steps is unknown."], "members": [{"member": "CsCl-type RuSi(110)", "r²SCAN+rVV10": 1.97, "optB88-vdW": 1.75, "RPBE": 2.05}, {"member": "Ru(0001)", "rev-vdW-DF2": 0.49, "r²SCAN+rVV10": 0.6, "optB88-vdW": 0.33, "RPBE": 0.38}, {"member": "Ru(10-11)", "note": "The Ru–C distance is already 2.58 Å in the minimum before this saddle, which is past what counts as a bond. ", "rev-vdW-DF2": 0.28, "r²SCAN+rVV10": 0.36, "optB88-vdW": 0.25, "RPBE": 0.37}, {"member": "Ru(10-15)", "note": "The saddle's mode hardly changes the reacting Ru–C distance, so it's mainly another motion, such as a turn, a slide or an approach to the slab.", "rev-vdW-DF2": 0.39, "r²SCAN+rVV10": 0.42, "optB88-vdW": 0.4, "RPBE": 0.49}, {"member": "RuAl(100)", "rev-vdW-DF2": 1.64, "r²SCAN+rVV10": 1.86, "optB88-vdW": 1.46, "RPBE": 1.68}, {"member": "RuAl(110)", "rev-vdW-DF2": 0.86, "r²SCAN+rVV10": 0.96, "optB88-vdW": 0.81, "RPBE": 0.91}]}]}